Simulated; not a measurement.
{"formula": "Ca2Pt3O8", "space_group": "R-3m", "property": "Seebeck coefficient against doping and temperature", "of": {"carriers": "electrons"}, "method": {"name": "Boltzmann equation at a constant relaxation time, on HSE06's bands with spin–orbit coupling, as our own script fitted them to its levels and r²SCAN's", "program": "The DFT code and BoltzTraP2 26.3.1"}, "notes": ["BoltzTraP2 interpolated the bands from 121 k-points that symmetry leaves distinct, and misses further points near the edges by about 1 meV.", "Each mass is that of one parabolic band with as many electrons and the same conductivity or Seebeck coefficient.", "The values without an axis are for grains of all orientations side by side.", "While one sign of carrier conducts, the coefficient depends on how the relaxation time changes with energy, and not on its length. The second set of values has scattering in proportion to the density of states, which in doped crystals missed measurements by more, nearly always falling short, and sometimes had the wrong sign.", "The highest power factor is sought among the dopings of 10¹⁷ to 10²¹ per cm³ that give the coefficient the carriers' own sign, and leave the Fermi level within 0.5 eV of the gap.", "Doping only moves the Fermi level in the static crystal's bands, which is crude at 10²¹ per cm³. Phonon drag and polarons are left out, and whether the crystal can be so doped or so heated isn't calculated.", "The remaining notes are on the crystal's structure and ground state.", "In our tests on compounds of Rh, Ir, Pd, Pt or Au with oxygen or a halogen, the gap in r²SCAN was typically 30 to 50% narrower than HSE06's, which may itself be too wide."], "caution": "Some of these results are doubtful; see the notes after them.", "structure": {"cell": {"a": 6.223, "c": 15.366}, "sites": [["Ca", "6c", 0, 0, 0.3548], ["Pt", "9d", 0.5, 0, 0.5], ["O", "6c", 0, 0, 0.1045], ["O", "18h", 0.149, 0.851, 0.2377]], "relaxed_in": "r²SCAN", "starting_structure": "a measured one from the Crystallography Open Database"}, "values": {"net_doping_per_cm3": [1e+18, 1e+19, 1e+20, 1e+21], "seebeck_coefficient_microvolt_per_K": {"300 K": [-696, -498, -302, -116], "600 K": [-756, -557, -359, -160], "900 K": [-782, -583, -384, -184]}, "seebeck_coefficient_with_scattering_by_density_of_states_microvolt_per_K": {"300 K": [-651, -453, -261, -96], "600 K": [-731, -532, -335, -142], "900 K": [-766, -568, -370, -173]}, "seebeck_coefficient_by_axis_microvolt_per_K": {"a": {"300 K": [-694, -495, -299, -114], "600 K": [-753, -555, -356, -158], "900 K": [-780, -582, -383, -183]}, "c": {"300 K": [-702, -504, -307, -120], "600 K": [-760, -562, -364, -165], "900 K": [-784, -585, -387, -185]}}, "conductivity_over_relaxation_time_1e18_per_ohm_m_s": {"300 K": [0.017, 0.17, 1.7, 15], "600 K": [0.014, 0.14, 1.4, 13], "900 K": [0.011, 0.11, 1.1, 10]}, "conductivity_over_relaxation_time_by_axis_1e18_per_ohm_m_s": {"a": {"300 K": [0.017, 0.17, 1.7, 15], "600 K": [0.013, 0.13, 1.3, 12], "900 K": [0.011, 0.11, 1.1, 9.7]}, "c": {"300 K": [0.018, 0.18, 1.8, 17], "600 K": [0.015, 0.15, 1.5, 14], "900 K": [0.013, 0.13, 1.3, 12]}}, "fermi_level_above_the_conduction_band_bottom_eV": {"300 K": [-0.15, -0.09, -0.03, 0.06], "600 K": [-0.35, -0.23, -0.11, 0.03], "900 K": [-0.57, -0.39, -0.21, -0.01]}, "conductivity_mass_in_electron_masses": {"300 K": [1.6, 1.6, 1.6, 1.8], "600 K": [2.0, 2.0, 2.0, 2.2], "900 K": [2.5, 2.5, 2.5, 2.7]}, "seebeck_mass_in_electron_masses": {"300 K": [4.8, 4.8, 4.8, 4.3], "600 K": [3.8, 3.8, 3.8, 3.4], "900 K": [3.1, 3.1, 3.1, 2.8]}, "highest_power_factor_over_relaxation_time_1e10_W_per_m_K2_s": {"300 K": 24, "600 K": 34, "900 K": 35}, "doping_at_that_power_factor_per_cm3": {"300 K": 5e+20, "600 K": 7e+20, "900 K": 9e+20}, "seebeck_coefficient_at_that_power_factor_microvolt_per_K": {"300 K": -167, "600 K": -187, "900 K": -194}, "gap_of_these_bands_eV": 2.98}, "ground_state": {"method": "r²SCAN", "program": "dft", "energy_above_hull_meV_per_atom": 0, "magnetic_order": "none"}, "notes_on_the_results": {"notes": ["The bands are r²SCAN's, corrected by a fit to HSE06's own levels at 36 k-points. Near the edges the fit misses a point that is left out of it by about 1 meV, on average.", "The bands have a gap of 2.98 eV, against a gap of 1.50 eV in r²SCAN with spin–orbit coupling.", "Within 0.3 eV of their bottom, the conduction bands have minima at a point near k = (0, 0.4, 0.1) (6 valleys). Here k is in the reciprocal axes of the conventional cell. Valleys with a barrier of under 15 meV between them count as one.", "The remaining notes are on the crystal's structure and ground state.", "Learned potentials relaxed some other structures of this formula and put them higher, and DFT didn't calculate them, so one may still be lower."], "on_the_method": {"known_error": "In our only tests with gaps over 1 eV in r²SCAN, on three oxides and TiCoSb, whose gaps reach 2.2 eV, it fell short of all 14 measured coefficients, typically by a third."}}, "run_times": {"this_property": ["r²SCAN+SOC single point with band energies, 5 runs (13 atoms, 4×4×4 k-mesh): from 8 s (bands at 6 k-points) to 26 s (bands at 65 k-points) on 16 vCPUs (AMD EPYC), summing to 81 s.", "r²SCAN+SOC single point with band energies (13 atoms, 4×4×4 k-mesh, bands at 4 k-points): 19 s on 4 vCPUs (AMD EPYC).", "Gaussian-process model of a hybrid's correction to the bands, 3 runs: 1 to 2 s each on 4 vCPUs (AMD EPYC), summing to 4 s.", "HSE06+SOC single point with band energies, 2 runs (13 atoms, 3×3×3 k-mesh, light settings): 99 s (bands at 12 k-points) and 2.1 min (bands at 18 k-points) on 16 vCPUs (AMD EPYC).", "BoltzTraP2, band interpolation and Boltzmann transport (13 atoms, 8 bands, 121 irreducible k-points): 8 s on 4 vCPUs (AMD EPYC).", "BoltzTraP2, band interpolation and search for valleys (13 atoms, 8 bands, 121 irreducible k-points): 3 s on 4 vCPUs (AMD EPYC).", "Together these used 85 vCPU-minutes."]}}